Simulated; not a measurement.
{"series": "On β-ZrF₄(100) with one added ZrF₄ unit, a reagent hands one Cl to one Zr atom that has 1 already, and leaves with one of the surface's halogen atoms", "what_changes": "the reagent", "about": "These values are gathered from the members' own records, and the series may have further members that aren't given here. A pair of members is compared in the methods that have both. The methods disagree on it if two put it in opposite orders, each by more than any stated margin, and it's otherwise too close to tell if one is within that margin. Signs are counted likewise. A percentage is null where the mean size is within the margin. Agreement between methods doesn't show that they're right.", "quantities": [{"quantity": "the largest rise on the whole way from the reactants to the products, any desorption included, in eV", "methods_and_checks": ["A model of a step in thermal atomic layer etching. Materials and reagents are varied systematically, so this pair needn't be a known or workable etch. A star marks what is bound to the surface. Each gas is the one written molecule, though some would condense or form dimers, as those of Al and Ga do strongly. Plane-wave PAW DFT on slabs in the DFT code, with no zero-point terms. A learned potential proposed the structures, r²SCAN+rVV10 converged them, and any other method is a single point on those. This sort missed our check against the temperatures at which chlorosilanes begin to exchange Cl for F on fluoride powders, which tests only an order. Over 14 cases, the path's highest point over the free reagent in r²SCAN+rVV10 put 16 of 22 like pairs (73%) in the measured order, where the mark was 75% and chance gives 50%. No other reagent or sort of surface was tested. Si(CH₃)₄, which doesn't react, lay above SiCl₄ on 5 of the 5 fluorides that have both values, where the mark was 5 of 6. No single step's measured barrier was found. RPBE has no dispersion term, so can put a state that dispersion binds, as it does a large adsorbed molecule, far too high. The methods' agreement is therefore also counted without it. A search with twice the effort and another seed led DFT to a highest saddle or a product over 0.1 eV lower in 8 of 28 repeated cases (by up to 1.19 eV), and to another sort of outcome in 3. On bare oxides alone, it found a lower one in 4 of 7. "], "members": [{"member": "AlCl(CH₃)₂", "note": "F* + AlCl(CH₃)₂ → Cl* + AlF(CH₃)₂. Al goes to a terminal F of the same Zr atom. In r²SCAN+rVV10 this path's own products lie 1.0 eV above the saddle. No path was converged up to one of its minima, so a higher saddle may lie there. Its starting surface lies 0.1 eV above its lowest form. In r²SCAN+rVV10 it is the leaving molecule's desorption (with any later settling of the surface), after the exchange, from the most strongly bound state that was found, into which no path was calculated. Along the path alone it's 2.16 eV. It runs up to products 0.2 eV above their lowest form. Its own record lists a doubt.", "r²SCAN+rVV10": 2.55, "HSE06-D3(BJ)": 2.47, "rev-vdW-DF2": 2.16, "RPBE": 1.12, "ωB97M-V": 2.56}, {"member": "SiCl₄", "note": "F* + SiCl₄ → Cl* + SiFCl₃. Si goes to a terminal F of the same Zr atom. Its starting surface lies 0.1 eV above its lowest form.", "r²SCAN+rVV10": 0.74, "HSE06-D3(BJ)": 0.74, "rev-vdW-DF2": 0.67, "RPBE": 1.22, "ωB97M-V": 0.79}, {"member": "TiCl₄", "note": "F* + TiCl₄ → Cl* + TiFCl₃. Ti goes to a terminal F of the same Zr atom. The Ti–F bond is already made at the path's start, and its forming may have a barrier. In r²SCAN+rVV10 this path's own products lie 1.0 eV above the saddle. Its starting surface lies 0.1 eV above its lowest form. Its own record lists a doubt.", "r²SCAN+rVV10": 1.22, "HSE06-D3(BJ)": 1.06, "rev-vdW-DF2": 0.76, "RPBE": 1.11, "ωB97M-V": 1.2}], "agreement": {"margin": 0.03, "all methods but RPBE": {"on_each_member's_sign": {"agree": 3, "disagree": 0}, "on_each_pair's_order": {"agree": 3, "disagree": 0}}, "all methods": {"on_each_member's_sign": {"agree": 3, "disagree": 0}, "on_each_pair's_order": {"agree": 0, "disagree": 2, "too_close_to_tell": 1}}, "HSE06-D3(BJ) against r²SCAN+rVV10": {"on_each_member's_sign": {"agree": 3, "disagree": 0}, "on_each_pair's_order": {"agree": 3, "disagree": 0}, "mean_difference": -0.08, "mean_absolute_difference_as_percent_of_the_mean_size": 5.3, "mean_absolute_difference_in_changes_between_members_as_percent_of_their_mean_size": 8.8}, "rev-vdW-DF2 against r²SCAN+rVV10": {"on_each_member's_sign": {"agree": 3, "disagree": 0}, "on_each_pair's_order": {"agree": 3, "disagree": 0}, "mean_difference": -0.307, "mean_absolute_difference_as_percent_of_the_mean_size": 20.4, "mean_absolute_difference_in_changes_between_members_as_percent_of_their_mean_size": 21.5}, "ωB97M-V against r²SCAN+rVV10": {"on_each_member's_sign": {"agree": 3, "disagree": 0}, "on_each_pair's_order": {"agree": 3, "disagree": 0}, "mean_difference": 0.0133, "mean_absolute_difference_as_percent_of_the_mean_size": 1.8, "mean_absolute_difference_in_changes_between_members_as_percent_of_their_mean_size": 3.9}, "RPBE against r²SCAN+rVV10": {"on_each_member's_sign": {"agree": 3, "disagree": 0}, "on_each_pair's_order": {"agree": 0, "disagree": 2, "too_close_to_tell": 1}, "mean_difference": -0.353, "mean_absolute_difference_as_percent_of_the_mean_size": 44.8, "mean_absolute_difference_in_changes_between_members_as_percent_of_their_mean_size": 105.5}}}, {"quantity": "the adsorption energy, in eV", "methods_and_checks": ["A model of a step in thermal atomic layer etching. Materials and reagents are varied systematically, so this pair needn't be a known or workable etch. A star marks what is bound to the surface. Each gas is the one written molecule, though some would condense or form dimers, as those of Al and Ga do strongly. Plane-wave PAW DFT on slabs in the DFT code, with no zero-point terms. A learned potential proposed the structures, r²SCAN+rVV10 converged them, and any other method is a single point on those. This sort missed our check against the temperatures at which chlorosilanes begin to exchange Cl for F on fluoride powders, which tests only an order. Over 14 cases, the path's highest point over the free reagent in r²SCAN+rVV10 put 16 of 22 like pairs (73%) in the measured order, where the mark was 75% and chance gives 50%. No other reagent or sort of surface was tested. Si(CH₃)₄, which doesn't react, lay above SiCl₄ on 5 of the 5 fluorides that have both values, where the mark was 5 of 6. No single step's measured barrier was found. RPBE has no dispersion term, so can put a state that dispersion binds, as it does a large adsorbed molecule, far too high. The methods' agreement is therefore also counted without it. A search with twice the effort and another seed led DFT to a highest saddle or a product over 0.1 eV lower in 8 of 28 repeated cases (by up to 1.19 eV), and to another sort of outcome in 3. On bare oxides alone, it found a lower one in 4 of 7. "], "members": [{"member": "AlCl(CH₃)₂", "note": "F* + AlCl(CH₃)₂ → Cl* + AlF(CH₃)₂. The gas is bound as an adduct, by its Al to the surface's F. Its starting surface lies 0.1 eV above its lowest form. Its own record lists a doubt.", "r²SCAN+rVV10": -1.88, "HSE06-D3(BJ)": -1.76, "rev-vdW-DF2": -1.47, "RPBE": -0.09, "ωB97M-V": -1.9}, {"member": "SiCl₄", "note": "F* + SiCl₄ → Cl* + SiFCl₃. Its starting surface lies 0.1 eV above its lowest form.", "r²SCAN+rVV10": -0.6, "HSE06-D3(BJ)": -0.58, "rev-vdW-DF2": -0.38, "RPBE": 0.73, "ωB97M-V": -0.63}, {"member": "TiCl₄", "note": "F* + TiCl₄ → Cl* + TiFCl₃. The gas is bound as an adduct, by its Ti to the surface's F. Its starting surface lies 0.1 eV above its lowest form. Its own record lists a doubt.", "r²SCAN+rVV10": -1.15, "HSE06-D3(BJ)": -1.01, "rev-vdW-DF2": -0.63, "RPBE": 1.02, "ωB97M-V": -1.14}], "agreement": {"margin": 0.03, "all methods but RPBE": {"on_each_member's_sign": {"agree": 3, "disagree": 0}, "on_each_pair's_order": {"agree": 3, "disagree": 0}}, "all methods": {"on_each_member's_sign": {"agree": 1, "disagree": 2}, "on_each_pair's_order": {"agree": 2, "disagree": 1}}, "HSE06-D3(BJ) against r²SCAN+rVV10": {"on_each_member's_sign": {"agree": 3, "disagree": 0}, "on_each_pair's_order": {"agree": 3, "disagree": 0}, "mean_difference": 0.0933, "mean_absolute_difference_as_percent_of_the_mean_size": 7.7, "mean_absolute_difference_in_changes_between_members_as_percent_of_their_mean_size": 9.4}, "rev-vdW-DF2 against r²SCAN+rVV10": {"on_each_member's_sign": {"agree": 3, "disagree": 0}, "on_each_pair's_order": {"agree": 3, "disagree": 0}, "mean_difference": 0.383, "mean_absolute_difference_as_percent_of_the_mean_size": 31.7, "mean_absolute_difference_in_changes_between_members_as_percent_of_their_mean_size": 23.4}, "ωB97M-V against r²SCAN+rVV10": {"on_each_member's_sign": {"agree": 3, "disagree": 0}, "on_each_pair's_order": {"agree": 3, "disagree": 0}, "mean_difference": -0.0133, "mean_absolute_difference_as_percent_of_the_mean_size": 1.7, "mean_absolute_difference_in_changes_between_members_as_percent_of_their_mean_size": 3.1}, "RPBE against r²SCAN+rVV10": {"on_each_member's_sign": {"agree": 1, "disagree": 2}, "on_each_pair's_order": {"agree": 2, "disagree": 1}, "mean_difference": 1.76, "mean_absolute_difference_as_percent_of_the_mean_size": 145.7, "mean_absolute_difference_in_changes_between_members_as_percent_of_their_mean_size": 65.6}}}, {"quantity": "the reaction energy, in eV", "methods_and_checks": ["A model of a step in thermal atomic layer etching. Materials and reagents are varied systematically, so this pair needn't be a known or workable etch. A star marks what is bound to the surface. Each gas is the one written molecule, though some would condense or form dimers, as those of Al and Ga do strongly. Plane-wave PAW DFT on slabs in the DFT code, with no zero-point terms. A learned potential proposed the structures, r²SCAN+rVV10 converged them, and any other method is a single point on those. This sort missed our check against the temperatures at which chlorosilanes begin to exchange Cl for F on fluoride powders, which tests only an order. Over 14 cases, the path's highest point over the free reagent in r²SCAN+rVV10 put 16 of 22 like pairs (73%) in the measured order, where the mark was 75% and chance gives 50%. No other reagent or sort of surface was tested. Si(CH₃)₄, which doesn't react, lay above SiCl₄ on 5 of the 5 fluorides that have both values, where the mark was 5 of 6. No single step's measured barrier was found. RPBE has no dispersion term, so can put a state that dispersion binds, as it does a large adsorbed molecule, far too high. The methods' agreement is therefore also counted without it. A search with twice the effort and another seed led DFT to a highest saddle or a product over 0.1 eV lower in 8 of 28 repeated cases (by up to 1.19 eV), and to another sort of outcome in 3. On bare oxides alone, it found a lower one in 4 of 7. "], "members": [{"member": "AlCl(CH₃)₂", "note": "F* + AlCl(CH₃)₂ → Cl* + AlF(CH₃)₂. The surfaces before and after are each in the lowest form that was found with the ligand on that atom, and not the path's own. r²SCAN+rVV10 chose those forms, and in rev-vdW-DF2, RPBE and HSE06-D3(BJ) the path's own starting surface is lower. Its own record lists a doubt.", "r²SCAN+rVV10": 0.15, "rev-vdW-DF2": -0.05, "RPBE": -0.44, "HSE06-D3(BJ)": -0.03, "ωB97M-V": 0.17}, {"member": "SiCl₄", "note": "F* + SiCl₄ → Cl* + SiFCl₃. The surfaces before and after are each in the lowest form that was found with the ligand on that atom, and not the path's own. r²SCAN+rVV10 chose those forms, and in rev-vdW-DF2, RPBE and HSE06-D3(BJ) the path's own starting surface is lower.", "r²SCAN+rVV10": -0.18, "rev-vdW-DF2": -0.29, "RPBE": -0.7, "HSE06-D3(BJ)": -0.32, "ωB97M-V": -0.14}, {"member": "TiCl₄", "note": "F* + TiCl₄ → Cl* + TiFCl₃. The surfaces before and after are each in the lowest form that was found with the ligand on that atom, and not the path's own. r²SCAN+rVV10 chose those forms, and in rev-vdW-DF2, RPBE and HSE06-D3(BJ) the path's own starting surface is lower. Its own record lists a doubt.", "r²SCAN+rVV10": 0.15, "rev-vdW-DF2": -0.02, "RPBE": -0.49, "HSE06-D3(BJ)": -0.02, "ωB97M-V": 0.14}], "agreement": {"margin": 0.03, "all methods but RPBE": {"on_each_member's_sign": {"agree": 1, "disagree": 1, "too_close_to_tell": 1}, "on_each_pair's_order": {"agree": 2, "disagree": 0, "too_close_to_tell": 1}}, "all methods": {"on_each_member's_sign": {"agree": 1, "disagree": 2}, "on_each_pair's_order": {"agree": 2, "disagree": 0, "too_close_to_tell": 1}}, "rev-vdW-DF2 against r²SCAN+rVV10": {"on_each_member's_sign": {"agree": 1, "disagree": 1, "too_close_to_tell": 1}, "on_each_pair's_order": {"agree": 2, "disagree": 0, "too_close_to_tell": 1}, "mean_difference": -0.16, "mean_absolute_difference_as_percent_of_the_mean_size": 100.0, "mean_absolute_difference_in_changes_between_members_as_percent_of_their_mean_size": 27.3}, "HSE06-D3(BJ) against r²SCAN+rVV10": {"on_each_member's_sign": {"agree": 1, "disagree": 0, "too_close_to_tell": 2}, "on_each_pair's_order": {"agree": 2, "disagree": 0, "too_close_to_tell": 1}, "mean_difference": -0.163, "mean_absolute_difference_as_percent_of_the_mean_size": 102.1, "mean_absolute_difference_in_changes_between_members_as_percent_of_their_mean_size": 12.1}, "ωB97M-V against r²SCAN+rVV10": {"on_each_member's_sign": {"agree": 3, "disagree": 0}, "on_each_pair's_order": {"agree": 2, "disagree": 0, "too_close_to_tell": 1}, "mean_difference": 0.0167, "mean_absolute_difference_as_percent_of_the_mean_size": 14.6, "mean_absolute_difference_in_changes_between_members_as_percent_of_their_mean_size": 15.2}, "RPBE against r²SCAN+rVV10": {"on_each_member's_sign": {"agree": 1, "disagree": 2}, "on_each_pair's_order": {"agree": 2, "disagree": 0, "too_close_to_tell": 1}, "mean_difference": -0.583, "mean_absolute_difference_as_percent_of_the_mean_size": 364.6, "mean_absolute_difference_in_changes_between_members_as_percent_of_their_mean_size": 36.4}}}]}